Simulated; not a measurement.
{"formula": "CaYbAsCl", "space_group": "R3m", "property": "electric field gradients and quadrupole couplings", "method": {"name": "r²SCAN+rVV10", "program": "dft", "known_error": "In our tests on 74 crystals, 83 quadrupole couplings of various elements lay typically 10% from the measured ones, and within 25% four times in five, though small ones can be far off."}, "notes": ["The gradients are for atoms at rest. Vzz is the tensor's principal value of largest size. A coupling is the size of eQVzz/h, for the isotope's tabulated quadrupole moment Q (Stone, IAEA, INDC(NDS)-0833, 2021).", "Spin–orbit coupling is left out, which can move the gradients at and beside Yb. In our tests it moved some heavy elements' by next to nothing, and Bi's in Bi₂Se₃ by over half.", "The remaining notes are on the crystal's structure and ground state.", "r²SCAN binds trivalent Yb too weakly, by about 0.6 eV for each Yb atom beyond its usual error, and divalent YbCl₂ by 0.4, in our tests against measurement."], "caution": "Some of these results are doubtful; see the notes after them.", "structure": {"cell": {"a": 4.193, "c": 19.752}, "sites": [["Ca", "3a", 0, 0, 0], ["Yb", "3a", 0, 0, 0.4849], ["As", "3a", 0, 0, 0.744], ["Cl", "3a", 0, 0, 0.2413]], "relaxed_in": "r²SCAN+rVV10", "starting_structure": "a calculated one from the Open Quantum Materials Database"}, "values": {"sites": {"Ca": {"Vzz_1e21_V_per_m2": 1.64, "asymmetry": 0.0, "isotope": "43Ca", "quadrupole_coupling_size_MHz": 1.61, "highest_NQR_line_MHz": 0.346}, "Yb": {"Vzz_1e21_V_per_m2": null}, "As": {"Vzz_1e21_V_per_m2": 4.55, "asymmetry": 0.0, "isotope": "75As", "quadrupole_coupling_size_MHz": 34.2, "highest_NQR_line_MHz": 17.1}, "Cl": {"Vzz_1e21_V_per_m2": -2.95, "asymmetry": 0.0, "Vzz_axis": "along c", "isotope": "35Cl", "quadrupole_coupling_size_MHz": 5.82, "highest_NQR_line_MHz": 2.91}}}, "ground_state": {"method": "r²SCAN+rVV10", "program": "dft", "energy_above_hull_meV_per_atom": 57, "magnetic_order": "none"}, "notes_on_the_results": {"notes": ["In 10²¹ V/m², Vzz comes out as +10.8 (asymmetry 0.00) at Yb. That isn't given as a value, since the f shell may be partly filled, and this calculation can't be relied on for which of its orbitals are filled.", "By Löwdin's projections, Cl's p orbital along the axis of Vzz holds 1.82 electrons, and the two across it 1.80 each on average. These counts move charge from anions to cations, so they compare only between sites with like neighbours, and to about 0.03 electron. In our tests an imbalance of under 0.2 electron followed the gradient poorly.", "At Ca and As, a coarser mesh of k-points may change the gradient by up to a quarter, or by 0.04 × 10²¹ V/m² where it is small.", "The remaining notes are on the crystal's structure and ground state.", "r²SCAN puts ytterbium's filled 4f states too high, which often closes a gap. In that functional the crystal's electrons nearly fill whole bands, so the real one may well be a semiconductor.", "Spin–orbit coupling takes the ground state's density of states at the Fermi level from 0.38 to 0.98 per eV per atom. So large a change may come from a sharp peak, and is then unreliable."]}, "run_times": {"this_property": ["r²SCAN+rVV10 single point with electric field gradients, 2 runs (4 atoms): 36 s (4,000 k-points) and 86 s (10,976 k-points) on 16 vCPUs (Intel Xeon).", "r²SCAN+rVV10 single point (4 atoms, 2,048 k-points): 1.8 min on 4 vCPUs (Intel Xeon).", "Together these used 40 vCPU-minutes."]}}